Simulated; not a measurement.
{"reaction": "AlMeCl2 + HF → AlMeFCl + HCl", "what": "Exchange of Cl in dichloro(methyl)aluminium with HF, in the gas", "ligands": {"Me": "methyl"}, "about": "Each species is calculated as one uncharged molecule in vacuum, in its lowest form found, whatever its form in a real solid, liquid or vapour. Molecules are chosen to fill series, and some have never been made.", "series": ["Exchange of Cl in AlMeCl2 with a co-reactant, in the gas"], "method": {"program": "Our DFT code, in Gaussian basis sets, with all electrons and scalar relativity (X2C).", "structures": "Shapes, conformers and spins were searched with the learned potential OrbMol-v2. The lowest few of each spin were then relaxed in PBE0-D3(BJ), which also gave the harmonic vibrations. That used x2c-TZVPPall on C and H, and the energies' basis on other atoms.", "energies": "Single points on those structures, each with a search for lower electronic states, in x2c-TZVPPall (quadruple zeta from K on) with added diffuse functions, and with no counterpoise correction. Open shells are unrestricted, and so is a singlet where that lowers it. Each species has the spin that is lowest in ωB97M-V, which is the main method. ωB97M(2) is a double hybrid.", "CCSD(T)": "On restricted Hartree–Fock orbitals, in x2c-TZVPPall, plus MP2's change on going to x2c-QZVPPall with added diffuse functions. Hf to Hg instead have cc-pwCVTZ-PP and cc-pwCVQZ-PP, with core potentials. The valence is correlated, with any shells just under it, and the rest is frozen. It isn't extrapolated to a complete basis.", "ωB97M-V in PySCF": "A repeat in a second code, PySCF, on the same structures, in def2-TZVPPD, which has core potentials beyond Kr and otherwise no relativity.", "thermal_terms": "An ideal gas at 1 bar, of rigid rotors with PBE0-D3(BJ)'s unscaled harmonic vibrations. The entropy of modes under about 100 cm⁻¹ is damped by Grimme's formula. Only one conformer counts, so entropies and free energies of floppy molecules are rough. All the methods share these terms, and the spin–orbit shift.", "charges_and_bond_orders": "Intrinsic charges and spin populations come from our DFT code's own form of intrinsic atomic orbitals, and bond orders are Wiberg–Mayer indices in similar orbitals.", "spin_orbit_coupling": "Only degenerate radicals' first-order lowering is counted, from their PBE0 orbitals, or for a free atom from our DFT code's built-in PBE atom."}, "check_against_measurements": "On 30 measured exchange enthalpies (nearly all the mean, per ligand, of replacing all of a centre's halides, methyls or hydrides with HF or water), ωB97M-V is off by a mean of 5 kJ/mol (11%), and passes the marks that were set beforehand. Its changes between like molecules are 19% off, and 58 of the 58 clear ones have the right sign. The other methods' mean errors are PBE0-D3(BJ) 15% on 32, r²SCAN-D4 10% on 32, ωB97M(2) 9.7%, CCSD(T) 7.6%. Cases that the two ωB97M functionals were probably fitted to don't count for those.", "check_of_the_search": "Of 139 random reactions that were searched again, with 2.5 times the effort and other random starts, 0 of 263 species and 2 of 32 saddles came out over 4 kJ/mol lower. The largest fall in a barrier was 41 kJ/mol (13%). The reaction enthalpies moved by a mean of 0.1 kJ/mol (0.04%). That leaves out 1 whose repeat hadn't ended.", "products_less_reactants": {"enthalpy_at_298_K_kJ_per_mol": {"ωB97M-V": -24.5, "PBE0-D3(BJ)": -18.1, "r²SCAN-D4": -25.4, "ωB97M(2)": -24.7, "CCSD(T)": -26.4, "ωB97M-V in PySCF": -25.3}, "agreement": "The 6 values agree on its sign. They span 8 kJ/mol, or 34% of ωB97M-V's.", "its_parts_kJ_per_mol": {"ωB97M-V electronic energy": -19.4, "spin–orbit shift": 0.0, "PBE0-D3(BJ) zero-point energy": -4.3, "heating to 298 K": -0.8}, "PBE0-D3(BJ)_entropy_at_298_K_J_per_mol_K": 2, "ωB97M-V_Gibbs_energy_at_1_bar_kJ_per_mol": {"298 K": -25, "500 K": -25, "700 K": -26}, "D3(BJ)_dispersion's_part_of_PBE0's_value_kJ_per_mol": 3.0}, "barrier": {"path": "One step, in the reactant's spin, in which one molecule of the co-reactant binds to the centre, and passes a hydrogen to the leaving ligand's donor atom. No other mechanism was searched, and one may be faster. Any complex of the two reactants isn't calculated here. Where a Lewis acid meets a base such as NH3 or H2O, the barrier from their complex can be higher by 100 kJ/mol or more.", "search": "It's the lowest found in 16 tries with the learned potential OrbMol-v2, refined in PBE0-D3(BJ). It was followed downhill to both sides in PBE0-D3(BJ) too.", "check_against_measurements": "This kind of step is unchecked, as the check had no such case. A check on 9 measured activation energies (of β-hydride elimination from alkyls of B, Al and Ga, and of the decay of SiH4, Si2H6 and GeH4) missed its marks, as only 5 gave a saddle in PBE0. With ωB97M-V added for such saddles, 9 of the same cases give one, and ωB97M-V is off by a mean of 10 kJ/mol (6.3%), and most on Si2H6, whose saddle lies under its products. Its changes between like molecules are 83% off, and too few are clear for a verdict.", "notes": ["The saddle lies below the separate reactants, which first bind to each other.", "In enthalpy the saddle lies below the separate products, so parting those takes more than this barrier."], "from_the_separate_reactants_to_the_saddle_without_tunnelling": {"enthalpy_at_298_K_kJ_per_mol": {"ωB97M-V": -38.3, "PBE0-D3(BJ)": -42.4, "r²SCAN-D4": -54.2, "ωB97M(2)": -33.9, "CCSD(T)": -33.4, "ωB97M-V in PySCF": -38.7}, "agreement": "The 6 values agree on its sign. They span 21 kJ/mol, or 54% of ωB97M-V's.", "its_parts_kJ_per_mol": {"ωB97M-V electronic energy": -29.6, "spin–orbit shift": 0.0, "PBE0-D3(BJ) zero-point energy": -2.9, "heating to 298 K": -5.8}, "PBE0-D3(BJ)_entropy_at_298_K_J_per_mol_K": -147, "ωB97M-V_Gibbs_energy_at_1_bar_kJ_per_mol": {"298 K": 5, "500 K": 36, "700 K": 66}, "D3(BJ)_dispersion's_part_of_PBE0's_value_kJ_per_mol": -4.6}, "saddle_in_PBE0-D3(BJ)": {"imaginary_wavenumber_cm⁻¹": 526, "breaking": [{"bond": "F–H", "length_Å": 1.259, "order": 0.28}, {"bond": "Al–Cl", "length_Å": 2.367, "order": 0.47}], "forming": [{"bond": "Cl–H", "length_Å": 1.478, "order": 0.57}, {"bond": "Al–F", "length_Å": 1.789, "order": 0.4}], "moving_hydrogen's_intrinsic_charge_e": 0.34, "centre's_intrinsic_charge_e": 1.18, "atoms_Å": "Al 0.000 0.000 0.000; C -1.398 0.586 1.185; H -1.316 0.090 2.155; H -2.381 0.341 0.777; H -1.358 1.664 1.352; Cl 0.249 1.428 -1.872; Cl 0.240 -1.983 -0.627; F 1.593 0.775 0.246; H 1.306 1.340 -0.841"}}, "rates": {"method": "Transition-state theory for this one path, with no tunnelling or recrossing, for a free precursor molecule in 100 Pa of the co-reactant. It's capped where the step or its reverse would outrun the collisions of hard spheres 5 Å across. Where the two bind by over about 90 kJ/mol, most of the precursor can be held as their complex, and reacts more slowly than this. It's the forward rate alone, in the high-pressure limit, so a small molecule at a reactor's pressure can be far slower, and a surface far faster. The rates aren't checked against measurements, and an error of 10 kJ/mol changes one 8-fold at 300 °C. The methods share their entropies, whose error can be tenfold too, and isn't in the spread.", "200 °C": {"log10_of_the_rate_per_s": {"ωB97M-V": 6.5, "PBE0-D3(BJ)": 7.0, "r²SCAN-D4": 7.0, "ωB97M(2)": 6.0, "CCSD(T)": 6.0}, "spread_across_methods_in_powers_of_ten": 1.0, "at the cap that the reactants' meeting sets": ["PBE0-D3(BJ)", "r²SCAN-D4"], "in_ωB97M-V": {"set_by": "the saddle", "ΔH_kJ_per_mol": -39, "log10_of_the_prefactor_of_exp(−ΔH/RT)_per_s": 2.2}}, "300 °C": {"log10_of_the_rate_per_s": {"ωB97M-V": 5.8, "PBE0-D3(BJ)": 6.2, "r²SCAN-D4": 6.9, "ωB97M(2)": 5.4, "CCSD(T)": 5.4}, "spread_across_methods_in_powers_of_ten": 1.5, "at the cap that the reactants' meeting sets": ["r²SCAN-D4"], "in_ωB97M-V": {"set_by": "the saddle", "ΔH_kJ_per_mol": -39, "log10_of_the_prefactor_of_exp(−ΔH/RT)_per_s": 2.3}}, "400 °C": {"log10_of_the_rate_per_s": {"ωB97M-V": 5.4, "PBE0-D3(BJ)": 5.7, "r²SCAN-D4": 6.6, "ωB97M(2)": 5.0, "CCSD(T)": 5.0}, "spread_across_methods_in_powers_of_ten": 1.6, "in_ωB97M-V": {"set_by": "the saddle", "ΔH_kJ_per_mol": -39, "log10_of_the_prefactor_of_exp(−ΔH/RT)_per_s": 2.4}}}, "species": [{"species": "AlMeCl2", "name": "dichloro(methyl)aluminium", "formula": "CH3AlCl2", "spin": "singlet", "starts_relaxed": {"by the learned potential": 24, "by DFT, until clearly higher": 3}, "in_PBE0-D3(BJ)": {"bonds_to_the_centre": [{"ligand": "Me", "count": 1, "distances_Å": {"Al–C": 1.927}, "bond_order": 0.84, "relaxed_force_constant_N_per_m": 249, "ligand's_intrinsic_charge_e": -0.35}, {"ligand": "Cl", "count": 2, "distances_Å": {"Al–Cl": 2.09}, "bond_order": 0.95, "relaxed_force_constant_N_per_m": 259, "ligand's_intrinsic_charge_e": -0.37}], "angles_degrees": {"C–Al–Cl": [121, 122], "Cl–Al–Cl": [116]}, "centre's_charge_e": {"intrinsic": 1.09, "Bader": 2.35}, "dipole_moment_D": 2.06, "highest_filled_level_eV": -8.89, "orbital_gap_eV": 7.95, "zero_point_energy_kJ_per_mol": 101.7, "entropy_at_298_K_J_per_mol_K": 343, "strongest_harmonic_infrared_bands_[cm⁻¹,km/mol]": [[421, 20], [569, 106], [664, 36], [701, 89], [720, 125]], "atoms_Å": "Al 0.000 0.000 0.000; C -1.059 0.596 1.495; H -0.999 -0.094 2.337; H -2.108 0.681 1.201; H -0.736 1.586 1.824; Cl 0.456 1.287 -1.582; Cl 0.739 -1.949 -0.143"}}, {"species": "HF", "name": "hydrogen fluoride", "formula": "HF", "smiles": "F", "spin": "singlet"}, {"species": "AlMeFCl", "name": "chlorofluoro(methyl)aluminium", "formula": "CH3AlClF", "spin": "singlet", "starts_relaxed": {"by the learned potential": 24, "by DFT, until clearly higher": 3}, "in_PBE0-D3(BJ)": {"bonds_to_the_centre": [{"ligand": "Me", "count": 1, "distances_Å": {"Al–C": 1.926}, "bond_order": 0.84, "relaxed_force_constant_N_per_m": 251, "ligand's_intrinsic_charge_e": -0.35}, {"ligand": "F", "count": 1, "distances_Å": {"Al–F": 1.645}, "bond_order": 0.65, "relaxed_force_constant_N_per_m": 460, "ligand's_intrinsic_charge_e": -0.6}, {"ligand": "Cl", "count": 1, "distances_Å": {"Al–Cl": 2.088}, "bond_order": 0.96, "relaxed_force_constant_N_per_m": 262, "ligand's_intrinsic_charge_e": -0.38}], "angles_degrees": {"C–Al–Cl": [123], "C–Al–F": [121], "Cl–Al–F": [116]}, "centre's_charge_e": {"intrinsic": 1.34, "Bader": 2.4}, "dipole_moment_D": 2.21, "highest_filled_level_eV": -9.05, "orbital_gap_eV": 8.13, "zero_point_energy_kJ_per_mol": 104.2, "entropy_at_298_K_J_per_mol_K": 332, "strongest_harmonic_infrared_bands_[cm⁻¹,km/mol]": [[210, 55], [663, 38], [674, 42], [720, 130], [866, 160]], "atoms_Å": "Al 0.000 0.000 0.000; C -0.082 -1.506 -1.197; H -0.842 -1.358 -1.966; H 0.880 -1.690 -1.678; H -0.353 -2.409 -0.643; F 1.419 0.470 0.687; Cl -1.684 1.113 0.532"}}, {"species": "HCl", "name": "hydrogen chloride", "formula": "HCl", "smiles": "Cl", "spin": "singlet"}], "run_times": ["search over shapes, conformers and spins, with the learned potential OrbMol-v2, 4 runs (2 to 7 atoms): 9 to 69 s each on 4 vCPUs (AMD EPYC).", "PBE0-D3(BJ) relaxations and vibrations, in our DFT code, 4 runs (2 to 7 atoms): 4 to 74 s each on 4 vCPUs (AMD EPYC).", "single points in four functionals, with PBE0's charges and bond orders, in our DFT code, 5 runs (2 to 9 atoms): 8 to 50 s each on 4 vCPUs (AMD EPYC).", "CCSD(T) in a triple-zeta basis, and MP2 in a quadruple-zeta one, in our DFT code, 3 runs (7 to 9 atoms): 9 to 38 s each on 8 vCPUs (AMD EPYC).", "CCSD(T) in a triple-zeta basis, and MP2 in a quadruple-zeta one, in our DFT code, 2 runs (2 atoms): 3 s each on 4 vCPUs (AMD EPYC).", "search for the saddle point, with the learned potential OrbMol-v2 (9 atoms): 92 s on 4 vCPUs (AMD EPYC).", "PBE0-D3(BJ) saddle search and vibrations, in our DFT code (9 atoms): 132 s on 4 vCPUs (AMD EPYC)."]}